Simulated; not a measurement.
{"formula": "Al12Si", "space_group": "Im-3", "property": "relaxed structure and formation energy", "method": {"name": "r²SCAN", "program": "dft", "known_error": "On alloys and other crystals with few anions or none in our tests, it missed measured formation enthalpies by 0.05 eV per atom and volumes by 1.5% on average. Its competing phases and elements may have used one too. Put on one zero, their energies agreed within 0.13 meV per atom in nine of ten, but about one magnetic run in fifty ended in another state."}, "notes": ["A learned potential took the relaxation's first steps, and DFT finished it. No distortion of lower symmetry was looked for, except any that an order of spins or orbitals brings, so the crystal may be unstable against one.", "The hull is built from a list of measured and predicted phases of these elements, in the same method. Most of those were relaxed by a learned potential and then loosely by DFT, which in a few left the potential's cell as it was.", "The states at the Fermi level are averaged over about 0.1 eV.", "The formation energy is relative to fcc Al and diamond Si.", "Our list of phases has no other structure of this formula, so none was compared."], "structure": {"cell": {"a": 7.553}, "sites": [["Al", "24g", 0, 0.1865, 0.3074], ["Si", "2a", 0, 0, 0]], "relaxed_in": "r²SCAN", "before_relaxation": {"source": "a calculated one from the Open Quantum Materials Database", "space_group": "Im-3", "cell": {"a": 7.628}, "sites": [["Al", "24g", 0, 0.1858, 0.3089], ["Si", "2a", 0, 0, 0]]}}, "values": {"formation_energy_eV_per_atom": 0.128, "energy_above_hull_meV_per_atom": 128, "cohesive_energy_eV_per_atom": 3.55, "band_gap_eV": 0.0, "states_at_fermi_level_per_eV_per_atom": 0.41, "unenhanced_sommerfeld_coefficient_mJ_per_K2_per_mol_of_atoms": 0.97, "density_g_per_cm3": 2.71, "volume_Å3_per_atom": 16.57, "magnetic_order": "none", "dimensions_of_bonding": 3, "is_polar": false, "nearest_neighbours_Å": {"Al–Si": 2.72}, "neighbours": {"Al": "1 Si at 2.72 Å and 10 Al at 2.78 to 2.91 Å", "Si": "12 Al at 2.72 Å [icosahedron]"}, "lowest_mixture_of_other_formulas": [{"formula": "Al", "share_of_atoms": 0.923}, {"formula": "Si", "share_of_atoms": 0.077}], "energy_above_that_mixture_meV_per_atom": 128}, "notes_on_the_results": {"notes": ["No moments survive from a start with parallel spins."]}, "run_times": {"relaxation_and_ground_state": ["The learned potential PET-MAD, first guess at the structure, which DFT may not use (13 atoms): 12 s on 4 vCPUs (AMD EPYC).", "r²SCAN single point, 3 runs (13 atoms): from 6 s (6×6×6 k-mesh, spin-polarised, light settings) to 10 s (4×4×4 k-mesh, spin-polarised) on 4 vCPUs (Intel Xeon), summing to 24 s.", "r²SCAN single point (13 atoms, 8×8×8 k-mesh): 5 s on 16 vCPUs (AMD EPYC).", "r²SCAN relaxation, 2 runs (13 atoms): 20 s (8×8×8 k-mesh, 5 steps) and 21 s (6×6×6 k-mesh, 4 steps) on 4 vCPUs.", "r²SCAN single point with band energies (13 atoms, 6×6×6 k-mesh, bands at 57 k-points): 9 s on 4 vCPUs (Intel Xeon 6975P-C).", "Together these used 7.1 vCPU-minutes."]}}